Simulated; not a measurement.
{"formula": "Mn2PtSe6", "space_group": "C2/m", "property": "lattice thermal conductivity", "of": {"temperature_K": 300}, "method": {"name": "the phonons' Boltzmann equation with three-phonon, four-phonon and isotope scattering but none by spins, and wave-like tunnelling between branches, on forces from r²SCAN+rVV10", "program": "The DFT code, phono3py 4.13 and FourPhonon 1.3, with our own scripts for the force constants", "known_error": "In our test of r²SCAN+rVV10 near 300 K on 14 crystals of layers or chains, and none of molecules, it was typically a factor of 1.4 from the measured value, and mostly too high. None of those was a metal or a magnet, or held hydrogen."}, "notes": ["The conductivity is a mean over directions, for the perfect lattice as it is at 0 K, whether or not that survives to this temperature.", "The force constants were fitted to the forces in 78 randomly displaced supercells, without the long-range forces of Born charges, for which the crystal's gap in r²SCAN+rVV10 is too narrow.", "Across weak bonds the value is the least sure: in three layered crystals, other random supercells moved it by 11 to 24%, and the ratio of the best direction to the worst by up to 37%.", "The forces are those of the antiferromagnetic state that was calculated, at 0 K. Heat that the spins carry is left out, and so is their scattering of phonons. That scattering would lower the lattice's part, above all where the spins are disordered. In our test at 300 K, MnF₂, MnO and MnTe, and NiO and Fe₂O₃ with a U, came out at 0.7 to 1.4 times their measured conductivities, but Cr₂O₃ at 3.4 times.", "The strongest bonds set the cubic forces' share, which says little of a loosely held atom.", "The carriers' medians are weighted by the heat that each mode carries, and that of the free path needn't be the product of the other two. These medians follow whichever modes still carry the heat, so more scattering can raise them.", "The carriers' speed along a direction is only its part that way, and the figures that name no direction are of the mean.", "Branches are counted from the lowest at each wavevector.", "The phonons' mesh has 918 wavevectors, and a listed mode's share of the heat is that of all its equivalent wavevectors together. The modes nearest Γ also stand for the longer waves that the mesh misses, so their shares, and those of the lowest frequencies, depend on the mesh.", "The grains' walls are taken to scatter every phonon. The values by axis within one grain include tunnelling.", "The crystal is taken as perfectly ordered, and any mixing of its elements on one kind of site, as in a solid solution, would usually lower the conductivity, and greatly if their masses differ widely.", "An element's sites are numbered in the order in which the structure lists them.", "The heat capacity and the diffusivity too are the vibrations' alone.", "Wavevectors q are in the reciprocal axes of the conventional cell.", "The values leave out spin–orbit coupling.", "The remaining notes are on the crystal's structure and ground state.", "The ground state's band edges weren't searched for again with spin–orbit coupling, so its gap with that may be too wide. The ground state's two gaps alone don't show whether spin–orbit coupling has inverted the bands.", "r²SCAN+rVV10 can choose the wrong magnetic order, or give one to a crystal that really has none."], "caution": "The crystal's structure or ground state is in some doubt; see the notes after the results.", "structure": {"cell": {"a": 15.77, "b": 3.601, "c": 7.211, "beta": 104.14}, "sites": [["Mn", "4i", 0.3316, 0, 0.6649], ["Pt", "2a", 0, 0, 0], ["Se", "4i", 0.1641, 0, 0.0948], ["Se", "4i", 0.1696, 0, 0.5735], ["Se", "4i", 0.4939, 0, 0.7567]], "relaxed_in": "r²SCAN+rVV10", "starting_structure": "a calculated one from the Alexandria database"}, "values": {"conductivity_W_per_m_K": 17, "conductivity_by_axis_W_per_m_K": {"a": 9.7, "b": 30, "c": 7.2}, "principal_conductivities_W_per_m_K": [1.7, 20, 30], "isotopically_pure_conductivity_W_per_m_K": 18, "conductivity_in_100_nm_grains_W_per_m_K": 8.9, "conductivity_by_axis_within_one_100_nm_grain_W_per_m_K": {"a": 4.5, "b": 16, "c": 3.5}, "frequency_below_which_heat_is_carried_in_100_nm_grains_cm-1": {"50%": 66, "90%": 114}, "percent_of_heat_by_the_lowest_three_branches_in_100_nm_grains": 51, "lattice_thermal_diffusivity_mm2_per_s": 9.7, "isochoric_heat_capacity_MJ_per_m3_K": 1.77, "heat_carriers": {"median_free_path_nm": 79, "median_speed_km_per_s": 2.1, "median_lifetime_ps": 33, "percent_of_heat_capacity_that_carries_half_the_heat": 3.4}, "heat_carriers_along_the_best_direction": {"median_speed_km_per_s": 1.9, "median_lifetime_ps": 30, "percent_of_heat_capacity_that_carries_half_the_heat": 3.0}, "heat_carriers_along_the_worst_direction": {"median_speed_km_per_s": 1.1, "median_lifetime_ps": 72, "percent_of_heat_capacity_that_carries_half_the_heat": 0.25}, "frequency_below_which_heat_is_carried_cm-1": {"50%": 51, "90%": 103}, "percent_of_heat_by_frequency_cm-1": {"0 to 20": 10, "20 to 40": 26, "40 to 60": 24, "60 to 80": 17, "80 to 100": 12, "100 to 120": 7, "over 120": 4}, "percent_of_heat_by_branch": {"1": 16, "2": 24, "3": 24, "4": 10, "5": 8, "6": 6, "7 to 27": 12}, "modes_that_carry_the_most_heat": [{"branch": 3, "at": "q = (0, 0, 1/9)", "equivalent_wavevectors": 2, "frequency_cm-1": 17, "speed_km_per_s": 3.9, "lifetime_ps": 240, "percent_of_heat": 1.7}, {"branch": 3, "at": "q = (1/3, 1/17, 0)", "equivalent_wavevectors": 4, "frequency_cm-1": 33, "speed_km_per_s": 3.8, "lifetime_ps": 100, "percent_of_heat": 1.6}, {"branch": 3, "at": "q = (1/3, 1/17, −1/9)", "equivalent_wavevectors": 4, "frequency_cm-1": 26, "speed_km_per_s": 3.7, "lifetime_ps": 120, "percent_of_heat": 1.5}, {"branch": 3, "at": "q = (1/3, 0, 0)", "equivalent_wavevectors": 2, "frequency_cm-1": 25, "speed_km_per_s": 3.9, "lifetime_ps": 140, "percent_of_heat": 1.4}, {"branch": 3, "at": "q = (0, 1/17, 1/9)", "equivalent_wavevectors": 4, "frequency_cm-1": 28, "speed_km_per_s": 4.0, "lifetime_ps": 99, "percent_of_heat": 1.4}, {"branch": 3, "at": "q = (0, 1/17, 0)", "equivalent_wavevectors": 2, "frequency_cm-1": 23, "speed_km_per_s": 4.1, "lifetime_ps": 160, "percent_of_heat": 1.3}, {"branch": 2, "at": "q = (1/3, 0, 0)", "equivalent_wavevectors": 2, "frequency_cm-1": 16, "speed_km_per_s": 2.3, "lifetime_ps": 290, "percent_of_heat": 1.1}, {"branch": 2, "at": "q = (0, 1/17, 1/9)", "equivalent_wavevectors": 4, "frequency_cm-1": 17, "speed_km_per_s": 2.4, "lifetime_ps": 180, "percent_of_heat": 0.9}], "heat_capacity_weighted_anharmonic_linewidth_percent_of_frequency": 0.48, "cubic_forces_at_classical_thermal_displacements_percent_of_harmonic": 18, "four_phonon_percent_of_heat_carrying_phonons_scattering": 5, "tunnelling_percent_of_conductivity": 0}, "ground_state": {"method": "r²SCAN+rVV10", "program": "dft", "energy_above_hull_meV_per_atom": 21, "magnetic_order": "antiferromagnetic"}, "notes_on_the_results": {"notes": ["The direction of the lowest principal value lies 34° from c.", "The conductivity would be 7% higher without four-phonon scattering, and 12% lower in the relaxation-time approximation.", "Our own correction for the longest sound waves, which phono3py's mesh samples poorly, gives 7% of the conductivity.", "By the fitted force constants, the lowest optical mode at Γ is 66 cm⁻¹, moving the atoms mostly along c, with 58% of its kinetic energy on Se (26% on Se2 and 20% on Se3), 31% on Pt and 11% on Mn; and the lowest mode of the waves that double the cell, at q = (1, 0, 1/2), is 18 cm⁻¹, with 60% of its kinetic energy on Se (21% on Se3 and 20% on Se2), 25% on Pt and 14% on Mn. Under 40 cm⁻¹ the fit can be off by tens of cm⁻¹, and can hide a weak instability. A mode can be low because its atoms are heavy, so these shares needn't show which atom is held most loosely.", "A separate calculation of its harmonic spectrum, by frozen waves, found no imaginary mode at its own wavevectors.", "The remaining notes are on the crystal's structure and ground state.", "Calculated moments can open a gap as narrow as this crystal's in one that is really a metal, as r²SCAN's do in TaSe₂, though a real gap may also be wider."]}, "run_times": {"this_property": ["Drawing of randomly displaced supercells: 2 s on 4 vCPUs (AMD EPYC).", "r²SCAN+rVV10 single point, 82 runs (spin-polarised): from 64 s (54 atoms, 14 k-points) to 4.4 min (90 atoms, 30 k-points) on 16 vCPUs (AMD EPYC), summing to 3.2 h.", "phono3py and FourPhonon, phonon Boltzmann transport with three-phonon scattering and randomly sampled four-phonon processes, after a fit of force constants to given forces (9 atoms, 918 three-phonon q-points): 5.0 min on 16 vCPUs (AMD EPYC).", "Together these used 52 vCPU-hours."]}}